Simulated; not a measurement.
{"formula": "Zr2FeGe2", "space_group": "P4/mbm", "property": "optical response and colour of a metal", "method": {"name": "r²SCAN", "program": "dft", "known_error": "In our tests on 21 metals, its reflectance near 633 nm missed the measured one by 4 percentage points in the median, but by 19 to 28 in copper, TiN and AuAl₂, and in an earlier test by 38 in VN."}, "notes": ["The spectrum is that of independent particles, without local fields or spin–orbit coupling. The free electrons' damping isn't calculated, but taken as 0.1 eV. The transitions between bands are smeared by 0.1 eV, and their lifetimes, which would smooth peaks and dips, are left out.", "A reflectance is a flat surface's at normal incidence, and the colour is that of its mirror reflection in daylight. They and ε are means over polarisations. The film is free-standing and has that mean ε, and the sunlight is AM1.5G. The sphere is far smaller than the wavelength, and a value for a range is a mean over photon energy.", "These are the figures of the magnetic order that is given, and can change much with that order. The plasma energy and colour can be far off if the moments are false.", "The lowest plasmon is taken as the first energy at which ε₁ rises through zero with an ε₂ under 2, or under 5 if that zero is sharp. The strongest peak of energy loss can lie far higher. Over 8 eV ε₁ often grazes zero, so the plasmon can be many eV wide, and another zero could have counted. Its energy hasn't been tested against measurement.", "The remaining notes are on the crystal's structure and ground state.", "r²SCAN puts the magnetic metals Cr, Fe and Co too low in energy beside many of their compounds, so one that has been made can seem unstable, most of all where that element is among its competing phases.", "r²SCAN can give a metal moments that are too large, or that the real one lacks, and can choose the wrong order."], "values": {"unscreened_plasma_energy_of_free_electrons_eV": 2.55, "least_unscreened_plasma_energy_over_polarisations_eV": 2.18, "polarisation_of_plasmon_and_onset": "across c", "lowest_plasmon_eV": 17.99, "interband_onset_eV": null, "reflectance_percent": {"450 nm": 41, "550 nm": 45, "633 nm": 47, "650 nm": 48}, "permittivity_at_633_nm": {"ε1": 3.9, "ε2": 17}, "interband_ε2": {"0.5 eV": 58, "0.75 eV": 41, "1 eV": 28, "1.25 eV": 26, "1.5 eV": 22, "2 eV": 16, "3 eV": 13, "5 eV": 12}, "colour_CIELAB": {"L*": 73, "a*": 1, "b*": 4, "C*": 4}, "sunlight_absorbed_by_an_opaque_piece_percent": 49, "daylight_through_a_10_nm_film_percent": 29, "width_of_hyperbolic_range_eV": 0.0, "absorption_of_a_small_sphere_in_water_um2_per_um3": {"400 to 700 nm": 13, "700 to 1350 nm": 5.6}, "mean_interband_ε2_from_800_to_2500_nm": 33}, "structure": {"cell": {"a": 6.64, "c": 3.953}, "sites": [["Zr", "4g", 0.1746, 0.6746, 0], ["Fe", "2b", 0, 0, 0.5], ["Ge", "4h", 0.3675, 0.8675, 0.5]], "relaxed_in": "r²SCAN", "starting_structure": "a calculated one from the Alexandria database"}, "ground_state": {"method": "r²SCAN", "program": "dft", "energy_above_hull_meV_per_atom": 70, "magnetic_order": "antiferromagnetic"}, "notes_on_the_results": {"notes": ["The free electrons' plasma energy is 2.55 eV (2.7 across c and 2.2 along c). The plasmon is given for light polarised across c, where the crystal conducts best. That polarisation's ε₁ first rises through zero at 0.38 eV, but with an ε₂ of 65 that is too damped to count as a plasmon. The lowest zero that is sharp, or has little loss, is the plasmon at 17.99 eV.", "For light polarised across c, the ε₂ of the transitions between bands is already over 1 at 0.3 eV, the lowest energy that is looked at, so no onset is given. A clear window, in which it stays under 1 just above the plasmon, is looked for only where the plasmon lies under 5 eV.", "At 633 nm, depending on the polarisation, it reflects 50% across c and 42% along c, a contrast of 7 points by the unrounded values.", "The absorption of a small sphere of it in water has no strong, clear peak between 0.5 and 5 eV, but rises to 41 μm² per μm³ by 5 eV. The sphere's plasmon needs ε₁ near −3.5 and a small ε₂.", "From 4.94 eV to 6.06 eV, ε₁ is negative for one polarisation and positive for another, and that is the widest of several such stretches. But to count as hyperbolic it has to be larger in size than ε₂ in both, and no such range is 0.05 eV wide. Within that stretch it comes nearest at 5.52 eV, where ε is −0.92 + 10i across c and 0.98 + 11i along c.", "The remaining notes are on the crystal's structure and ground state.", "Another structure of this formula, one from Alexandria in space group C2/m, lies 33 meV per atom below the crystal."]}, "run_times": {"this_property": ["r²SCAN single point with independent-particle optics (10 atoms, 504 k-points, 252-point k-mesh for the optics, 151 bands, k·p interpolation between the k-points, spin-polarised): 58 s on 16 vCPUs (Intel Xeon)."]}}